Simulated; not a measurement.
{"capacitor": "A film of tetragonal (P4mm) PbZr₀.₅Ti₀.₅O₃ (001), 17 cation planes thick, ending in (Zr,Ti)O₂, at the polar bulk's lattice, between SrO-ended SrMoO₃(001) electrodes", "model": "It's a periodic stack at 0 K, which starts as one domain with abrupt, coherent interfaces, though the search may move their outermost anions. One slab of the electrode joins the film's top to the next image's bottom, which shorts the capacitor. The cell's area is 31.8 Å², each plane has 2 of the film's cations, and the electrodes are strained onto it. The alloy is one ordered arrangement, with the same composition in every layer, so its gap can differ from a random alloy's. All but three planes at each face of the film move sideways as one, so in its middle the octahedra can't tilt, nor the film polarise in its plane. Each electrode is centred on the fourfold axis of a simple perovskite's cell, and the stack is held to whatever symmetry it has.", "method": "Plane-wave PAW DFT in VASP 6.6.1 at 520 eV, with 3 irreducible k-points, Gaussian smearing of 0.15 eV and no spin. For each face the learned potential PET-MAD proposed structures, from the registries that keep a simple perovskite's fourfold axis, at one orientation of the electrode. The whole stack's atoms and its third cell vector were then relaxed in r²SCAN+rVV10, with PET-MAD proposing the steps. Every other method is a single point on that structure. A barrier is the distance from the Fermi level to the film's band edge, extrapolated to its outermost cations along the straight line of the electrostatic potential at its middle's atoms, whose slope is the field. In a polar (001) fluorite that line is fitted with a tail from each face, which falls to 31% a plane, so its field is the one that the middle would have without the faces' distortions. r²SCAN+rVV10's edges are those of a crystal that repeats the film's middle, on a Γ-centred mesh and without spin–orbit coupling. Each other method's edges are those, moved by its difference from r²SCAN+rVV10 in the bulk. r²SCAN+rVV10, PBEsol, LDA and RPBE, whose gaps are too small, are each self-consistent in the whole stack, as is TASK, whose gap is wider. The values with HSE06's edges keep r²SCAN+rVV10's potential and Fermi level in the stack. HSE06's shift of the bulk's edges is calculated with the PAW file Pb_d, and everything else with Pb_d_GW. The polarisation is the Berry phase of the crystal that repeats the middle, and the displacement field adds the electrons' response to the film's field, by PBEsol's optical permittivity. A layer's offset is null where it lacks a fifth or more of the bulk's anions. A contact is a pair within 1.2 times the sum of its covalent radii, and isn't a bond where anions lie between two metals.", "known_errors": "These ideal interfaces miss our marks against measured ones, which are rough, oxidised and full of defects. Our 52 barriers with HSE06's edges are a mean of 0.6 eV (28%) off, counting three that we couldn't calculate as wholly wrong, and their changes between electrodes 0.47 eV (94%), with 71% of signs right. In GaN the Fermi level always came out too near the valence band, by up to 1.2 eV. In our own tests, HSE06 in the whole stack differed from its edges alone by a mean of 0.15 eV, and by up to 0.7 (25%). An electrode twice as thick moved two stacks' barriers by up to 0.07 eV (3%), and Quantum ESPRESSO matched VASP's PBEsol barriers to a mean of 0.01 eV (under 1%). The barriers' changes on switching also miss our mark. Eight are a mean of 0.7 eV (130%) from measured ones, which is worse than guessing no change. SrRuO₃'s screening length on BaTiO₃ is 2.1 and 3.4 times two measured ones. An electrode twice as thick moved two stacks' changes by 0.05 eV (14 and 10%). Faces of nearly the same energy can have very different barriers, and the search can miss a lower one. Between HfO₂, Hf₀.₅Zr₀.₅O₂ and ZrO₂ on one electrode, beyond the usual shift between those films, 30% of the barriers differed by over 0.25 eV (14% of their mean), and the worst by 2.5 eV, which can reverse the change on switching. So such a difference may come from the face that was found, and not from the film or electrode.", "numerical_checks": "The relaxation took 11 DFT points, and left a largest force of 0.017 eV/Å. A single point with spin gave no converged result. A finer k-mesh moves PBEsol's barriers by up to 0.089 eV (3.7% of its gap), and the voltage across the film from -1.562 to -1.437 V (by 8%).", "doubts": ["Some of these results are doubtful; see the notes after them."], "the_film's_bulk": {"lattice": "stress-free", "atoms_in_its_cell": 10, "that_cell's_r²SCAN+rVV10_edges_A": [5.64, 5.64, 4.257], "angles_deg": [90.0, 90.0, 90.0], "gaps_eV": {"r²SCAN+rVV10": 2.8, "PBEsol": 2.39, "LDA": 2.34, "RPBE": 2.49, "TASK": 3.41, "HSE06": 3.51}, "the_polar_phase's_r²SCAN+rVV10_polarisation_across_the_film_uC_per_cm2": 84.5, "its_PBEsol_optical_permittivity": 6.25}, "the_electrodes": {"crystal": "cubic perovskite SrMoO₃", "face": "SrO-ended SrMoO₃(001)", "r²SCAN+rVV10_bulk_a_b_c_A": [3.982, 3.982, 3.982], "principal_strains_to_fit_the_film_percent": [0.2, 0.2], "atomic_planes": 7, "atoms_in_its_first_plane": {"O": 2, "Sr": 2}}, "on_switching": {"about": "The downward state is the upward one inverted. Each electrode keeps one registry in both polarities, but its bonding can change. The effective screening length is ε₀ times the barrier's change over the displacement field's, and is negative where that bonding outweighs the imperfect screening.", "either_electrode": {"electron_barrier_with_the_polarisation_pointing_away_less_towards_it_eV": {"the_methods_agree_in_sign": "yes", "PBEsol_on_a_finer_k-mesh": 1.44}}}, "polarised_upwards": {"outcome": "It stays polar, with 83% of the bulk's polarisation across its middle.", "between_the_outermost_cation_planes_A": 33.54, "barriers_at_the_bottom_and_top_eV": {"HSE06's edges on r²SCAN+rVV10's line-up": {"for_electrons": [1.63, -0.21], "for_holes": [1.91, 3.75]}, "r²SCAN+rVV10": {"for_electrons": [1.33, -0.51], "for_holes": [1.51, 3.35]}, "PBEsol": {"for_electrons": [1.08, -0.48], "for_holes": [1.34, 2.9]}, "LDA": {"for_electrons": [1.05, -0.48], "for_holes": [1.32, 2.85]}, "RPBE": {"for_electrons": [1.14, -0.48], "for_holes": [1.38, 3.0]}, "TASK": {"for_electrons": [1.6, -0.55], "for_holes": [1.84, 3.99]}, "PBEsol_on_a_finer_k-mesh": {"for_electrons": [1.05, -0.39], "for_holes": [1.38, 2.81]}}, "r²SCAN+rVV10_in_the_middle": {"upward_polarisation_of_its_structure_at_no_field_uC_per_cm2": 69.8, "upward_displacement_field_uC_per_cm2": 66.8, "strain_across_the_film_percent": -1.3}, "r²SCAN+rVV10_cation_planes_from_the_bottom": {"height_A": [0.0, 2.27, 4.19, 6.48, 8.4, 10.68, 12.6, 14.88, 16.8, 19.08, 21.0, 23.29, 25.2, 27.49, 29.4, 31.66, 33.54], "cations'_offset_above_their_layer's_anions_A": [0.33, 0.37, 0.29, 0.38, 0.29, 0.38, 0.29, 0.38, 0.29, 0.38, 0.29, 0.39, 0.29, 0.39, 0.27, 0.35, 0.17], "that_offset_in_the_bulk_A": [0.36, 0.48, 0.36, 0.48, 0.36, 0.48, 0.36, 0.48, 0.36, 0.48, 0.36, 0.48, 0.36, 0.48, 0.36, 0.48, 0.36], "states_at_the_Fermi_level_per_eV_and_cation": [0.007, 0.0004, 8.7e-05, 1.3e-05, 2.4e-06, 7.7e-07, 5.5e-07, 1.7e-06, 1.8e-05, 7.3e-05, 0.00071, 0.0031, 0.1, 0.016, 0.49, 0.019, 0.45], "cations'_mean_Bader_charge_e": [2.45, 1.4, 2.47, 1.4, 2.47, 1.4, 2.47, 1.4, 2.47, 1.4, 2.47, 1.4, 2.47, 1.4, 2.45, 1.39, 2.4]}, "r²SCAN+rVV10_interfaces": {"bottom": {"outermost_cations_to_the_electrode's_first_plane_A": 2.12, "that_plane's_buckling_A": 0.36, "outermost_non-metals'_heights_beyond_those_cations_A": {"O": [0.33, 0.33, 0.33, 0.33]}, "contacts_from_the_film_to_the_electrode": [{"pair": "Zr–O", "per_nm2": 3.1, "shortest_and_mean_A": [2.26, 2.26]}, {"pair": "Ti–O", "per_nm2": 3.1, "shortest_and_mean_A": [2.34, 2.34]}, {"pair": "O–Sr", "per_nm2": 25.2, "shortest_and_mean_A": [2.57, 2.57]}, {"pair": "Zr–Sr", "per_nm2": 12.6, "shortest_and_mean_A": [3.41, 3.41]}, {"pair": "Ti–Sr", "per_nm2": 12.6, "shortest_and_mean_A": [3.44, 3.44]}], "Bader_charge_of_the_electrode's_nearer_half_e_per_nm2": 2.98, "outermost_non-metals'_mean_Bader_charges_e": {"O": -1.34}, "search": "Of 4 structures relaxed on PET-MAD, no other was distinct and low enough to try in DFT."}, "top": {"outermost_cations_to_the_electrode's_first_plane_A": 2.05, "that_plane's_buckling_A": 0.31, "outermost_non-metals'_heights_beyond_those_cations_A": {"O": [-0.17, -0.17, -0.17, -0.17]}, "contacts_from_the_film_to_the_electrode": [{"pair": "Ti–O", "per_nm2": 3.1, "shortest_and_mean_A": [1.84, 1.84]}, {"pair": "Zr–O", "per_nm2": 3.1, "shortest_and_mean_A": [1.99, 1.99]}, {"pair": "O–Sr", "per_nm2": 25.2, "shortest_and_mean_A": [3.08, 3.08]}, {"pair": "Ti–Sr", "per_nm2": 12.6, "shortest_and_mean_A": [3.54, 3.54]}, {"pair": "Zr–Sr", "per_nm2": 12.6, "shortest_and_mean_A": [3.59, 3.59]}, {"pair": "Pb–Sr", "per_nm2": 6.3, "shortest_and_mean_A": [4.06, 4.06]}], "Bader_charge_of_the_electrode's_nearer_half_e_per_nm2": -0.23, "outermost_non-metals'_mean_Bader_charges_e": {"O": -1.33}, "search": "Of 4 structures relaxed on PET-MAD, no other was distinct and low enough to try in DFT."}}, "r²SCAN+rVV10_structure": {"formula": "Ti9O72Zr9Pb16Sr8Mo6", "cell_A": [[5.64, 0.0, 0.0], [0.0, 5.64, 0.0], [0.0, 0.0, 49.68]], "only_these_atoms_are_printed": "those from 0.7 Å inside the outermost cations' planes to 3.7 Å outside", "atoms_x_y_z_A": "O 5.64 2.82 -2.31; O 2.82 0.00 -2.28; Sr 5.64 0.00 -1.95; Sr 2.82 2.82 -1.95; O 1.37 4.19 -0.33; O 1.37 1.45 -0.33; O 4.27 1.45 -0.33; O 4.27 4.19 -0.33; Zr 2.82 0.00 -0.03; Ti 5.64 2.82 0.03; O 1.36 4.18 33.37; O 1.36 1.46 33.37; O 4.27 1.46 33.37; O 4.27 4.18 33.37; Zr 2.82 0.00 33.50; Ti 5.64 2.82 33.58; O 5.64 2.82 35.42; O 2.82 0.00 35.49; Sr 5.64 0.00 35.73; Sr 2.82 2.82 35.73"}}, "notes_on_the_results": {"doubts": ["In this stack, in r²SCAN+rVV10 a band edge at a face is past the Fermi level, so carriers have spilled into the film. "]}, "run_times": ["r²SCAN+rVV10 relaxation of the film's bulk crystal in VASP (10 atoms): 1,257 s on 32 vCPUs (AMD EPYC).", "r²SCAN+rVV10, PBEsol, LDA, RPBE, TASK band edges of the film's bulk crystal in VASP (10 atoms): 85 s on 32 vCPUs (Intel Xeon).", "r²SCAN+rVV10, HSE06 band edges of the film's bulk crystal in VASP (10 atoms): 693 s on 32 vCPUs (Intel Xeon).", "r²SCAN+rVV10 Berry phases and PBEsol optical permittivity of the film's bulk crystal in VASP (10 atoms): 936 s on 32 vCPUs (AMD EPYC).", "r²SCAN+rVV10 relaxation of an electrode's bulk crystal in VASP (5 atoms): 350 s on 16 vCPUs (AMD EPYC).", "search for an interface's structure with the learned potential PET-MAD, 2 runs (70 atoms): 32 to 38 s each on 8 vCPUs (AMD EPYC).", "first relaxation of a capacitor with the learned potential PET-MAD (120 atoms): 15 s on 8 vCPUs (Intel Xeon).", "r²SCAN+rVV10 relaxation of a capacitor in VASP, with steps from PET-MAD, 3 runs (120 atoms): 1,791 to 3,934 s each on 32 vCPUs (AMD EPYC, Intel Xeon).", "r²SCAN+rVV10 single point of a capacitor in VASP, with Bader charges by critic2, 2 runs (120 atoms): 805 to 1,089 s each on 32 vCPUs (AMD EPYC, Intel Xeon).", "PBEsol, LDA, RPBE single points of a capacitor in VASP (120 atoms): 1,107 s on 32 vCPUs (AMD EPYC).", "PBEsol single point of a capacitor in VASP (120 atoms): 786 s on 32 vCPUs (AMD EPYC).", "r²SCAN+rVV10 single point of a capacitor with spin in VASP (120 atoms): 5,044 s on 32 vCPUs (AMD EPYC).", "r²SCAN+rVV10 single point of a capacitor with spin in VASP, with no result: 15,937 s on 32 vCPUs (AMD EPYC).", "TASK single point of a capacitor in VASP (120 atoms): 1,226 s on 32 vCPUs (AMD EPYC).", "r²SCAN+rVV10 band edges and Berry phase of a crystal that repeats the film's middle in VASP (10 atoms): 87 s on 32 vCPUs (Intel Xeon)."]}